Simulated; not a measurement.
{"formula": "NaMgF3", "space_group": "Pnma", "property": "the elastic constants, and the bulk, shear and Young's moduli", "method": {"name": "small strains, starting from the crystal as relaxed in LDA", "program": "our DFT code", "run_in": "LDA", "as_run": ["Our DFT code strained the relaxed crystal, in LDA."], "in_general": "The cell is strained slightly along each independent direction, its atoms are relaxed, and the elastic constants are read from the stresses, in the ground state's own method and magnetic order. The moduli are Hill's means for a dense polycrystal at 0 K. They say how a perfect crystal gives at first, and nothing of when it yields or breaks. Our DFT code, VASP or ABINIT gives the forces and stresses, and our own scripts fit the constants to them. Outside our DFT code they also relax the atoms, and they correct VASP's stress for its cutoff."}, "notes": ["Our DFT code strained the relaxed crystal, in LDA."], "values": {"bulk_modulus_in_GPa": 85, "shear_modulus_in_GPa": 47, "Young's_modulus_in_GPa": 119}, "structure": {"cell": {"a": 5.403, "b": 7.497, "c": 5.23}, "sites": [["Na", "4c", 0.0539, 0.25, 0.485], ["Mg", "4a", 0, 0, 0], ["F", "4c", 0.4666, 0.25, 0.599], ["F", "8d", 0.2032, 0.5519, 0.7]], "relaxed_in": "LDA", "starting_structure": "a measured one from the Crystallography Open Database"}, "notes_on_the_results": {"notes": ["Elastic constants in GPa (atoms relaxed under strains of about 1%, x along a and y in the plane of a and b): C₁₁ = 159, C₁₂ = 49.3, C₁₃ = 62.6, C₂₂ = 156, C₂₃ = 45.1, C₃₃ = 135, C₄₄ = 40.6, C₅₅ = 51.7, C₆₆ = 48.0.", "A polycrystal, by Hill's mean: bulk modulus 84.6 GPa, shear modulus 47.2 GPa, Young's modulus 119 GPa, Poisson's ratio 0.26."]}, "run_times": {"this_calculation": ["Our DFT code, LDA relaxation in a fixed cell for the elastic constants, 7 runs (20 atoms, 96 k-points): from 4 s (1 step) to 31 s (5 steps) on 16 vCPUs, summing to 92 s."]}}